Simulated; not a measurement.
{"formula": "In(OH)3", "space_group": "R-3", "property": "orbital make-up of the electronic states", "method": {"name": "r²SCAN, with Löwdin's projections of the states", "program": "our DFT code", "known_error": "In our tests on 61 crystals, our DFT code and VASP agreed within 0.05 eV on a centre and 1 point on a share nine times in ten, but another choice of orbitals often changes a share by 10 to 60% of itself, and typically moves a centre by 0.1 eV, or by 0.3 for an early metal's d and 0.7 for a metal's p."}, "notes": ["Our DFT code projects the states on free atoms' orbitals, made orthogonal by Löwdin's method, and our own script averages over energy, so counts and shares are approximate.", "A shell's centre is the mean energy of the middle 80% of its filled states, over all its element's atoms, and its marks are the means around their 10% and 90% points. Its count includes its share of the bonds, so a formally empty shell has one too.", "What a shell has below the lowest energy that is counted, as in the 2s bands of N, O and F, is left out, so its count can be short.", "Energies are from the valence-band top, and states are counted down to −12 eV, or −17 for In 5s. A shell may have gaps between its marks, so its centre is a mean and needn't be a level. Weight in a distant band can pull a mark far out, and the centre too.", "The shares of the highest filled and the lowest empty state are means over any states that are degenerate with them. Those within 0.3 eV can differ, since a flatter band nearby can outweigh that state.", "The rest of the states lies in shells that aren't named, such as most elements' outer s, or in no orbital, as between the atoms.", "These states are calculated without spin–orbit coupling, which would split In 5p.", "The remaining notes are on the crystal's structure and ground state.", "The gap in r²SCAN is typically 20 to 30% too narrow, by our tests."], "values": {"filled_shells": {"In 5s": {"electrons_per_atom": 0.6, "centre_eV": -4.92, "lower_mark_eV": -5.8, "upper_mark_eV": -2.9}, "In 5p": {"electrons_per_atom": 0.7, "centre_eV": -3.1, "lower_mark_eV": -5.5, "upper_mark_eV": -1.2}, "O 2p": {"electrons_per_atom": 5.0, "centre_eV": -2.4, "lower_mark_eV": -5.4, "upper_mark_eV": -0.4}, "H 1s": {"electrons_per_atom": 0.3, "centre_eV": -5.04, "lower_mark_eV": -5.9, "upper_mark_eV": -3.6}}, "shares_within_0.3_eV_of_the_valence_band_top_percent": {"O 2p": 95, "the rest": 4}, "shares_within_0.3_eV_of_the_conduction_band_bottom_percent": {"In 5s": 48, "H 1s": 16, "O 2p": 6, "In 5p": 2, "the rest": 28}, "shares_of_the_highest_filled_state_percent": {"O 2p": 94, "the rest": 6}, "shares_of_the_lowest_empty_state_percent": {"In 5s": 50, "H 1s": 18, "O 2p": 3, "the rest": 29}}, "structure": {"cell": {"a": 11.324, "c": 6.859}, "sites": [["In", "3a", 0, 0, 0], ["In", "9e", 0.5, 0, 0], ["O", "18f", 0.0074, 0.1629, 0.1759], ["O", "18f", 0.0528, 0.2732, 0.6037], ["H", "18f", 0.0235, 0.5992, 0.6505], ["H", "18f", 0.0734, 0.8807, 0.7382]], "relaxed_in": "r²SCAN", "starting_structure": "a calculated one from the Materials Project"}, "ground_state": {"method": "r²SCAN", "program": "our DFT code", "energy_above_hull_meV_per_atom": 0, "magnetic_order": "none"}, "run_times": {"this_property": ["Our DFT code, r²SCAN single point with density of states (28 atoms, 5×5×5 k-mesh, 10×10×10 k-mesh for the density of states): 37 s on 16 vCPUs (Intel Xeon)."]}}